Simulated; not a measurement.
{"formula": "CaGa2", "space_group": "P6_3/mmc", "property": "optical response and colour of a metal", "method": {"name": "r²SCAN", "program": "dft", "known_error": "In our tests on 21 metals, its reflectance near 633 nm missed the measured one by 4 percentage points in the median, but by 19 to 28 in copper, TiN and AuAl₂, and in an earlier test by 38 in VN."}, "notes": ["The spectrum is that of independent particles, without local fields or spin–orbit coupling. The free electrons' damping isn't calculated, but taken as 0.1 eV. The transitions between bands are smeared by 0.1 eV, and their lifetimes, which would smooth peaks and dips, are left out.", "A reflectance is a flat surface's at normal incidence, and the colour is that of its mirror reflection in daylight. They and ε are means over polarisations. The film is free-standing and has that mean ε, and the sunlight is AM1.5G. The sphere is far smaller than the wavelength, and a value for a range is a mean over photon energy.", "The lowest plasmon is taken as the first energy at which ε₁ rises through zero with an ε₂ under 2, or under 5 if that zero is sharp. The strongest peak of energy loss can lie far higher. Over 8 eV ε₁ often grazes zero, so the plasmon can be many eV wide, and another zero could have counted. Its energy hasn't been tested against measurement."], "structure": {"cell": {"a": 4.443, "c": 7.366}, "sites": [["Ca", "2b", 0, 0, 0.25], ["Ga", "4f", "1/3", "2/3", 0.0432]], "relaxed_in": "r²SCAN", "starting_structure": "a calculated one from the Materials Project"}, "values": {"unscreened_plasma_energy_of_free_electrons_eV": 1.95, "least_unscreened_plasma_energy_over_polarisations_eV": 1.48, "polarisation_of_plasmon_and_onset": "across c", "lowest_plasmon_eV": 13.26, "interband_onset_eV": null, "reflectance_percent": {"450 nm": 66, "550 nm": 71, "633 nm": 67, "650 nm": 66}, "permittivity_at_633_nm": {"ε1": 7.7, "ε2": 53}, "interband_ε2": {"0.5 eV": 6.8, "0.75 eV": 4.0, "1 eV": 3.9, "1.25 eV": 17, "1.5 eV": 27, "2 eV": 52, "3 eV": 14, "5 eV": 5.7}, "colour_CIELAB": {"L*": 87, "a*": -3, "b*": 4, "C*": 5}, "sunlight_absorbed_by_an_opaque_piece_percent": 40, "daylight_through_a_10_nm_film_percent": 9, "width_of_hyperbolic_range_eV": 0.0, "absorption_of_a_small_sphere_in_water_um2_per_um3": {"400 to 700 nm": 9.2, "700 to 1350 nm": 1.2}, "mean_interband_ε2_from_800_to_2500_nm": 11}, "ground_state": {"method": "r²SCAN", "program": "dft", "energy_above_hull_meV_per_atom": 0, "magnetic_order": "none"}, "notes_on_the_results": {"notes": ["The free electrons' plasma energy is 1.95 eV (2.1 across c and 1.5 along c). The plasmon is given for light polarised across c, where the crystal conducts best. That polarisation's ε₁ first rises through zero at 0.37 eV, but with an ε₂ of 14 that is too damped to count as a plasmon. The lowest zero that is sharp, or has little loss, is the plasmon at 13.26 eV.", "Up to 8 eV, the mean ε₂ of the transitions between bands has local peaks of 6.9 at 0.5 eV and 58 at 1.9 eV. For light polarised across c, the ε₂ of the transitions between bands is already over 1 at 0.3 eV, the lowest energy that is looked at, so no onset is given. A clear window, in which it stays under 1 just above the plasmon, is looked for only where the plasmon lies under 5 eV.", "At 633 nm, by axis, ε is 30 + 43i across c and −37 + 74i along c. Depending on the polarisation, it reflects 61% across c and 79% along c, a contrast of 18 points.", "The absorption of a small sphere of it in water has no strong, clear peak between 0.5 and 5 eV, but rises to 72 μm² per μm³ by 5 eV. The sphere's plasmon needs ε₁ near −3.5 and a small ε₂.", "From 1.86 eV to 2.19 eV, ε₁ is negative for one polarisation and positive for another, and that is the widest of several such stretches. But to count as hyperbolic it has to be larger in size than ε₂ in both, and no such range is 0.05 eV wide. Within that stretch it comes nearest at 1.99 eV, where ε is 28 + 47i across c and −38 + 64i along c."]}, "run_times": {"this_property": ["r²SCAN single point with independent-particle optics (6 atoms, 600 k-points, 47 empty bands): 8.4 min on 4 vCPUs (AMD EPYC)."]}}